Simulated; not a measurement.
{"formula": "Cs2MgZnF6", "space_group": "R-3m", "property": "refractive index and optical absorption", "method": {"name": "r²SCAN by independent particles, moved to HSE06's gap, without excitons, local fields, phonons or spin–orbit coupling", "program": "dft", "known_error": "In our tests on 54 crystals with direct gaps over 1.2 eV, it missed the refractive index measured below the gap by 3% on average, while Abbe numbers were about a quarter too high, and absorption near the edge was often only half the measured."}, "notes": ["The onsets rest on HSE06's gap, which is too narrow in such halides, and leave out excitons, which lower a real edge and so take back part of that error. In our tests on five, that gap lay from 1.5 eV under the measured edge of absorption to 0.3 above it.", "The remaining notes are on the crystal's structure and ground state.", "The gap of a halide in r²SCAN is typically 25 to 35% too narrow, by our tests."], "structure": {"cell": {"a": 6.102, "c": 29.519}, "sites": [["Cs", "6c", 0, 0, 0.1295], ["Cs", "6c", 0, 0, 0.286], ["Mg", "6c", 0, 0, 0.4064], ["Zn", "3a", 0, 0, 0], ["Zn", "3b", 0, 0, 0.5], ["F", "18h", 0.1417, 0.8583, 0.4538], ["F", "18h", 0.1664, 0.8336, 0.6276]], "relaxed_in": "r²SCAN", "starting_structure": "a calculated one from the Alexandria database"}, "values": {"refractive_index_at_long_wavelengths": 1.52, "electronic_permittivity": 2.31, "refractive_index_at_589_nm": 1.53, "birefringence_at_long_wavelengths": 0.002, "birefringence_at_589_nm": 0.002, "abbe_number": 95, "onset_of_direct_absorption_at_1_per_μm_eV": 8.58, "onset_above_band_gap_eV": 0.89, "onset_of_direct_absorption_at_10_per_μm_eV": 9.13, "direct_absorption_at_589_nm_per_μm": 0, "efficiency_of_an_ideal_solar_cell_0.5_μm_thick_by_direct_absorption_percent": 0.0}, "ground_state": {"method": "r²SCAN", "program": "dft", "energy_above_hull_meV_per_atom": 10, "magnetic_order": "none"}, "notes_on_the_results": {"notes": ["Every transition is moved up by 1.60 eV, which makes the least direct gap 7.73 eV, as in HSE06. The band gap in HSE06 is 7.69 eV, and without phonons nothing is absorbed between the two.", "The transition across r²SCAN's least direct gap, at Γ, is forbidden or nearly so: its Kane energy 2|p|²/m is under 0.01 eV. The first transition at that point whose mean Kane energy is 1 eV or more lies 0.86 eV higher.", "Direct absorption that is under 1 per μm, but can still matter in a thick piece, begins at the least direct gap of 7.73 eV.", "The polarisations' onsets lie close together: their spread, from where one reaches 1 per μm to where all do, is 0.07 eV.", "Up to 15 eV, the mean ε₂, smoothed by 0.1 eV, has peaks of 1.3 at 10.4 eV and 2.2 at 11.7 eV."]}, "run_times": {"this_property": ["HSE06 single point with band energies (20 atoms, 25 k-points, bands at 3 k-points): 19 s on 16 vCPUs (AMD EPYC).", "r²SCAN single point with independent-particle optics (20 atoms, 64 k-points, 152 bands, k·p interpolation between the k-points): 69 s on 4 vCPUs (Intel Xeon).", "r²SCAN single point with independent-particle optics (20 atoms, 64 k-points, 1 k-point for the optics, 45 empty bands): 41 s on 4 vCPUs (Intel Xeon).", "Together these used 12 vCPU-minutes."]}}